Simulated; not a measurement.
{"formula": "Y2FeSi2", "space_group": "C2/m", "property": "plasma frequency and Fermi velocity", "method": {"name": "r²SCAN", "program": "The DFT code and BoltzTraP2 26.3.1", "known_error": "In our tests on 28 metals, its plasma frequencies missed the measured ones by 13% in the median and were mostly too high, most of all in the magnets Fe and FeSn, at 1.7 and 2.6 times the measured."}, "notes": ["BoltzTraP2 interpolated the bands from 6452 irreducible k-points. The sums over the Fermi surface are at 300 K, without spin–orbit coupling, averaged over magnetic domains. The plasma frequency is Drude's, unscreened. All electrons are taken to have one mean free path λ, which isn't calculated. Correlations that make electrons heavier are left out.", "These are the figures of the magnetic order that is given, and can change much with that order.", "The remaining notes are on the crystal's structure and ground state.", "r²SCAN puts the magnetic metals Cr, Fe and Co too low in energy beside many of their compounds, so one that has been made can seem unstable, most of all where that element is among its competing phases.", "r²SCAN can give a metal moments that are too large, or that the real one lacks, and can choose the wrong order."], "caution": "The crystal's structure or ground state is in some doubt; see the notes after the results.", "structure": {"cell": {"a": 10.553, "b": 4.173, "c": 10.062, "beta": 118.56}, "sites": [["Y", "4i", 0.0016, 0, 0.3275], ["Y", "4i", 0.1886, 0, 0.1076], ["Fe", "4i", 0.2742, 0, 0.6321], ["Si", "4i", 0.3498, 0, 0.4358], ["Si", "4i", 0.4944, 0, 0.1207]], "relaxed_in": "r²SCAN", "starting_structure": "a calculated one from the Materials Project"}, "values": {"plasma_frequency_eV": 1.13, "rms_fermi_velocity_1e5_m_per_s": 1.61, "resistivity_times_mean_free_path_1e-16_ohm_m2": 67.6, "lowest_plasma_frequency_eV": 1.06, "highest_plasma_frequency_eV": 1.21, "resistivity_times_mean_free_path_along_best_axis_1e-16_ohm_m2": 57.4, "resistivity_times_mean_free_path_along_worst_axis_1e-16_ohm_m2": 75.5}, "ground_state": {"method": "r²SCAN", "program": "dft", "energy_above_hull_meV_per_atom": 23, "magnetic_order": "antiferromagnetic"}, "notes_on_the_results": {"notes": ["The plasma frequency is 1.21 eV at 15° from the normal to the ab plane, 1.12 along b and 1.06 at 15° from a, with a root mean square of 1.13. On their own k-mesh, these sums have 0.37 states per eV and atom at the Fermi level.", "The resistivity times λ is 57.4 × 10⁻¹⁶ Ω m² at 8° from the normal to the ab plane, 72.9 at 8° from a and 75.5 along b, with a harmonic mean of 67.6.", "The remaining notes are on the crystal's structure and ground state.", "In its magnetic order, a distortion shifts atoms by up to 0.03 Å, which is averaged out in the structure that is given."]}, "run_times": {"this_property": ["r²SCAN single point with band energies, 26 runs (20 atoms, 270 k-points, spin-polarised): from 83 s (bands at 102 k-points) to 2.2 min (bands at 497 k-points) on 16 vCPUs, summing to 47 min.", "BoltzTraP2, band interpolation and Boltzmann transport, 4 runs (20 atoms, 18 bands): from 4 s (102 irreducible k-points) to 36 s (2,210 irreducible k-points) on 4 vCPUs (AMD EPYC), summing to 53 s.", "BoltzTraP2, band interpolation and Boltzmann transport (20 atoms, 18 bands, 6,452 irreducible k-points): 3.0 min on 32 vCPUs (AMD EPYC).", "Together these used 14 vCPU-hours."]}}